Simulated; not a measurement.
{"molecule": "WMe4", "what": "The cross section and rate for the ionisation of tetramethyltungsten by electrons, with its polarisability, in the gas", "formula": "C4H12W", "ligands": {"Me": "methyl"}, "about": "Each species is calculated as one molecule in vacuum, in its lowest form found. Molecules are chosen to fill series, and some have never been made.", "series": ["The ions of MMe4, in the gas", "The ions of WX4, in the gas", "The ions of WMeₙ, in the gas"], "method": {"structure": "The lowest form found of the neutral, a triplet, from starts that the learned potential OrbMol-v2 proposed. It was relaxed in ωB97X-D3(BJ), in PySCF.", "cross_section": "The binary-encounter-Bethe (BEB) model of Kim and Rudd (Phys. Rev. A 50, 3954), a formula with no fitted constant, on the binding and kinetic energies of Hartree–Fock orbitals from PySCF 2.15.1. Those are in def2-TZVP. The level with the largest share (98%) of the orbital that ωB97X-D3(BJ)'s ion lacks is moved to ωB97M-V's vertical ionisation energy, as is any that lies above that, and the others keep Hartree–Fock's energies, which are often too deep. The rates depend strongly on those levels, so they're rougher than the peak. It's the total over all the ions that a collision gives, but leaves out excitation followed by autoionisation. Orbitals of like energies are listed together. Atoms beyond Ne have that basis uncontracted, and SBKJC core potentials, after Huo and Kim (Chem. Phys. Lett. 319, 576). Ionisation from those cores is left out.", "on_G₀W₀'s_levels": "The same sum, on ωB97X-D3(BJ)'s orbitals in that basis, with their binding energies from PySCF's G₀W₀ (density-fitted, by analytic continuation), and with no level moved. Each estimates a band of the photoelectron spectrum, without spin–orbit coupling, though beyond about 20 eV a real band often breaks up into satellites. Levels that DFT puts deeper than 40 eV only keep DFT's energies, and are marked so. A level's make-up is Löwdin's, in the free atoms' orbitals. Each spin has levels of its own, which only roughly stand for the ion's multiplets.", "dipole_and_polarisability": "ωB97M-V without its VV10 term, in PySCF, with all electrons in x2c-TZVPPall and diffuse functions. The polarisability is the electronic part alone, from the dipole in small static fields."}, "checks_against_measurements": ["On 1 measured peak cross section of a transition metal's compound, BEB on Hartree–Fock's levels is off by 0.30 Å² (2.0%), but that is too few to judge. BEB on G₀W₀'s levels is off by 9.7%.", "The rates, and the cross sections away from the peak, aren't checked.", "On 23 measured first photoelectron bands of transition metals' compounds (mostly closed shells), G₀W₀ is off by a mean of 0.25 eV (2.6%) and at most 0.7 eV, which passes the limit of 5% that was set beforehand. Their deeper levels aren't checked.", "On 16 measured polarisabilities (of hydrides, halides, three metallocenes and OsO4), ωB97M-V is off by a mean of 0.31 Å³ (3.6%), which passes the limit of 6% that was set beforehand, as do its trends. It had no case like this one, so this counts as unchecked."], "vertical_ionisation_energy_eV": {"ωB97M-V": 6.89, "PBE0-D3(BJ)": 6.82, "r²SCAN-D4": 6.77, "B2GP-PLYP-D3(BJ)": 6.8, "CCSD(T)": 6.91}, "Hartree–Fock_orbitals_[binding_eV,kinetic_eV,electrons]": [[9.2, 46.2, 2, "moved to the ionisation energy"], [11.3, 34.6, 6], [12.1, 26.6, 2], [14.4, 25.7, 6], [14.9, 24.3, 8], [15.4, 25.5, 2], [24.7, 33.2, 7], [25.1, 32.0, 1], [51.3, 50.1, 3], [54.8, 49.2, 3], [92.1, 36.9, 1], [94.5, 36.2, 1], [304.6, 435.9, 8]], "BEB_cross_section_Å²": {"8 eV": 0.274, "10 eV": 0.769, "12 eV": 1.4, "15 eV": 3.17, "20 eV": 7.54, "30 eV": 13.2, "50 eV": 17.5, "70 eV": 18.3, "100 eV": 17.6, "200 eV": 13.7, "500 eV": 7.95, "1000 eV": 4.79}, "its_peak": {"eV": 70, "Å²": 18.3}, "BEB_rate_coefficient_for_Maxwellian_electrons_m³_per_s": {"kT = 2 eV": {"value": 9.9e-16, "with_the_methods'_highest_and_lowest_ionisation_energies": [9.8e-16, 1.1e-15]}, "kT = 3 eV": {"value": 5.5e-15, "with_the_methods'_highest_and_lowest_ionisation_energies": [5.5e-15, 5.8e-15]}, "kT = 5 eV": {"value": 2.9e-14, "with_the_methods'_highest_and_lowest_ionisation_energies": [2.9e-14, 3e-14]}, "kT = 10 eV": {"value": 1.4e-13, "with_the_methods'_highest_and_lowest_ionisation_energies": [1.4e-13, 1.4e-13]}}, "on_G₀W₀'s_levels": {"G₀W₀_levels_[binding_eV,kinetic_eV,electrons,make-up]": [[6.9, 44.9, 2, "84% W 5d"], [10.0, 35.7, 3, "64% C 2p, 26% W 5d"], [10.3, 35.9, 3, "61% C 2p, 29% W 5d"], [11.1, 26.8, 1, "74% C 2p"], [11.4, 26.5, 1, "72% C 2p"], [13.4, 26.4, 6, "58% C 2p, 39% H 1s"], [13.9, 24.9, 10, "56% C 2p, 35% H 1s"], [21.6, 33.9, 8, "52% C 2s, 40% H 1s"], [47.0, 50.0, 3, "98% W 5p", "DFT's"], [48.5, 49.6, 3, "98% W 5p", "DFT's"], [83.5, 37.2, 2, "95% W 5s", "DFT's"], [278.8, 435.5, 8, "99% C 1s", "DFT's"]], "BEB_cross_section_Å²": {"8 eV": 0.274, "10 eV": 0.776, "12 eV": 1.95, "15 eV": 4.5, "20 eV": 9.4, "30 eV": 15.7, "50 eV": 20.1, "70 eV": 20.7, "100 eV": 19.7, "200 eV": 15.2, "500 eV": 8.75, "1000 eV": 5.26}, "its_peak": {"eV": 66, "Å²": 20.7}, "BEB_rate_coefficient_for_Maxwellian_electrons_m³_per_s": {"kT = 2 eV": 1.2e-15, "kT = 3 eV": 7e-15, "kT = 5 eV": 3.7e-14, "kT = 10 eV": 1.7e-13}, "agreement": "Its first level, at 6.91 eV, is within 1% of ωB97M-V's vertical ionisation energy. Its peak is 13% above that on Hartree–Fock's levels, and its rate at kT = 3 eV is 26% above theirs."}, "in_ωB97M-V": {"dipole_moment_D": 0.0, "mean_polarisability_Å³": 15.1}, "atoms_in_ωB97X-D3(BJ)_Å": "W 0.000 0.000 0.000; C -1.722 -1.201 0.113; H -1.619 -1.980 0.893; H -1.918 -1.714 -0.848; H -2.617 -0.598 0.359; C 0.321 0.943 1.851; H -0.539 1.581 2.132; H 1.221 1.587 1.825; H 0.464 0.201 2.661; C 1.661 -1.199 -0.470; H 1.826 -1.978 0.300; H 1.524 -1.713 -1.441; H 2.587 -0.596 -0.539; C -0.259 1.456 -1.494; H 0.631 2.108 -1.578; H -0.428 0.992 -2.485; H -1.130 2.105 -1.277", "run_times": ["ωB97X-D3(BJ) relaxations of a neutral species, with its vibrations, and its single points in four functionals and with spin–orbit coupling, and its ions at that structure, its Hartree–Fock orbitals and its dipole in small fields, in PySCF (17 atoms): 832 s on 8 vCPUs (AMD EPYC).", "ωB97X-D3(BJ) single points of a neutral and its cation, with the neutral's Hartree–Fock orbitals and G0W0 levels, in PySCF (17 atoms): 138 s on 8 vCPUs (AMD EPYC)."]}